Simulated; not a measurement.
{"formula": "SrFe2As2", "space_group": "I4/mmm", "property": "magnetocrystalline anisotropy and orbital moments", "method": {"name": "r²SCAN with spin–orbit coupling, in the projected form, by second variation, summed by tetrahedra", "program": "dft", "known_error": "On 20 ferromagnetic metals in our tests, given their measured structures and orders, it had the measured easy direction for 16 and the anisotropy constant within a factor of two for 10, but another order can reverse its sign. r²SCAN has no unique form for spins that can tilt. On 60 random magnets with small cells, in the DFT code but with smearing, older PAW data and coarser k-meshes, the spin–orbit part in its multicollinear form, which we trust less, differed from the projected form's by a median of 21%, and had the other sign for 6. In the projected form, second variation came within 10% of self-consistent runs for 56 of the 58 of those that had both."}, "notes": ["In the calculated order, spins are opposed in half of the Fe–Fe pairs at 2.81 Å and in all at 3.97 Å. The real crystal's pattern can be another.", "The anisotropy is for 0 K, and includes the dipolar energy. We haven't tested the orbital moments against measurements.", "The remaining notes are on the crystal's structure and ground state.", "In square sheets of Fe in tetrahedra, r²SCAN gives moments that are too large, and often a gap. Real crystals with such sheets are mostly metals, with smaller moments or, as in FeSe and LiFeAs, no magnetic order.", "r²SCAN can give a metal moments that are too large, or that the real one lacks, and can choose the wrong order."], "caution": "The crystal's structure or ground state is in some doubt; see the notes after the results.", "values": {"anisotropy_constant_MJ_per_m3": 0.33, "anisotropy_energy_meV_per_magnetic_atom": 0.1, "easy_axis": "[1 −1 0]", "hard_axis": "[110]", "direction_is_clear_of_the_k_point_error": true, "orbital_moments_μB": {"spins along [1 −1 0]": {"Fe": 0.068}, "spins along c": {"Fe": 0.066}}}, "structure": {"cell": {"a": 3.972, "c": 12.664}, "sites": [["Sr", "2a", 0, 0, 0], ["Fe", "4d", 0, 0.5, 0.25], ["As", "4e", 0, 0, 0.3611]], "relaxed_in": "r²SCAN", "starting_structure": "a measured one from the Crystallography Open Database"}, "measured": ["The measured direction of the moments is in the basal plane, along the longer Fe–Fe distance, in the slightly orthorhombic phase below 205 K, at 1.5 K, by neutron diffraction, on a powder (Kaneko et al., arXiv:0807.2608, 2008).", "A measured direction is that of the real order, which may not be the calculated one, and can change with temperature."], "ground_state": {"method": "r²SCAN", "program": "dft", "energy_above_hull_meV_per_atom": 0, "magnetic_order": "antiferromagnetic"}, "notes_on_the_results": {"notes": ["Spin–orbit coupling is added to the collinear state by second variation. In r²SCAN the spin moments within atomic spheres are Fe ±2.87 μB.", "The easiest direction is [1 −1 0]. Spins along c cost 0.103 meV per magnetic atom more, and along [110], the hardest, 0.178. The barrier between the first two is K = 0.331 MJ/m³, to within about 0.002 from the k-points and how they are summed. The order has less symmetry than the crystal, and this is for the domain whose spins are reversed by the shortest step along [1 −1 1] and kept by that along [111].", "In meV per magnetic atom, the energy along c less that along [1 −1 0] is made of +0.058 from spin–orbit coupling in second variation with smearing, +0.001 from removing the smearing and +0.044 from the dipolar fields between the atoms (without a sample's shape). Half the change in each element's spin–orbit energy is Sr +0.005, Fe −0.052, As +0.101. That splits what two elements cause together equally between them, and would add up to the first part if second order were exact.", "Orbital moments are means over a site's atoms, projected on orthogonalised (Löwdin) atomic orbitals, in second variation, and positive where parallel to the atom's spin.", "The dipolar part is summed over the spin density of the run without spin–orbit coupling. It leaves out each atom's field on itself, taking an atom to be all the points that lie nearest to it. With touching spheres as the atoms, it would be +0.041 meV per magnetic atom, in place of +0.044.", "In its projected form, r²SCAN sees the spin density only along the direction that is being tested, so a tilt of the spins away from that direction has no exchange field.", "The finest k-mesh has 2,048 points. The directions' energies are summed on it by tetrahedra, which have no smearing but converge more slowly with the k-mesh. The density, the spin and orbital moments and the elements' shares have a Gaussian smearing of 0.1 eV. The PAW data and the cutoff, of 561 eV, are the defaults of the DFT code.", "The remaining notes are on the crystal's structure and ground state.", "In its magnetic order, a distortion strains the crystal by up to 2.1%, which is averaged out in the structure that is given."]}, "run_times": {"this_property": ["r²SCAN single point (10 atoms, 256 k-points, spin-polarised): 14 s on 8 vCPUs (Intel Xeon).", "NumPy and SciPy, dipolar sum over the spin density: 3 s on 8 vCPUs (Intel Xeon).", "r²SCAN single point with force-theorem magnetic anisotropy, continued from the converged state, 2 runs (10 atoms, 256 k-points, spin-polarised): 50 s and 3.1 min (2,048-point k-mesh for the non-self-consistent bands) on 8 vCPUs (Intel Xeon).", "Together these used 34 vCPU-minutes."]}}